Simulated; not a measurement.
{"formula": "CsCuF4", "space_group": "I4/mcm", "property": "large polarons", "method": {"name": "r²SCAN, by Fröhlich's model and Feynman's solution of it, from the band masses, the Born charges and the vibrations at Γ", "program": "dft", "known_error": "In our tests on six simple semiconductors and halides, the electrons' coupling lay within 20% of the value that follows from measurements in five (listed by Devreese, arXiv:cond-mat/0004497) and was half of it in CuCl (whose measured phonon we took from memory), and holes, edges of d or f bands and compounds of Pb, Bi or Po weren't tested."}, "notes": ["Masses are in electron masses, at the polar phonons' energy from each band edge, and α is the Fröhlich coupling. The model leaves out short-range forces, which can trap a carrier whatever its α.", "Here k is in the reciprocal vectors of the cell that is given.", "The remaining notes are on the crystal's structure and ground state.", "A real form can lie above another if it is made at high pressure or temperature. DFT can also misrank two forms, as r²SCAN puts rutile above anatase, and hcp Co above bcc.", "In our tests on oxides and fluorides of Cu or Ag that is beyond divalent, the gap in r²SCAN was typically 45 to 65% narrower than HSE06's, which may itself be too wide."], "caution": "Some of these results are doubtful; see the notes after them.", "values": {"electron_frohlich_coupling": null, "electron_polaron_binding_meV": null, "electron_polaron_mass_m_e": null, "hole_frohlich_coupling": null, "hole_polaron_binding_meV": null, "hole_polaron_mass_m_e": null, "mean_longitudinal_polar_phonon_meV": null}, "structure": {"cell": {"a": 6.203, "c": 12.261}, "sites": [["Cs", "4a", 0, 0, 0.25], ["Cu", "4d", 0, 0.5, 0], ["F", "16l", 0.1415, 0.6415, 0.1005]], "relaxed_in": "r²SCAN", "starting_structure": "a calculated one from the Materials Project"}, "ground_state": {"method": "r²SCAN", "program": "dft", "energy_above_hull_meV_per_atom": 62, "magnetic_order": "none"}, "notes_on_the_results": {"notes": ["A vibration at Γ is imaginary, at 50i cm⁻¹, so the crystal would distort. That vibration's kinetic energy is 95% F.", "ε∞ is 2.31. What follows is for the undistorted crystal, and leaves out any vibration that stays imaginary with the long wave's own field. By the others, 1/ε∞ − 1/ε₀, as a mean over directions, is 0.224. The longitudinal polar modes that screen most lie between 7 and 86 meV. One mean stands for them only roughly. Of all this, only ε∞ counts as a value.", "Electrons, at the zone-boundary point k = (0.5, 0.5, 0): the conductivity mass is 5.7, and α uses ⟨√m⟩² = 6.5. Summed over the polar modes, α is 17.53, and with a mean phonon of 18 meV the length √(ħ/2mω) is 5.8 Å. The polaron is bound by 620 meV, and its mass is 18000. With the band's anisotropy, the coupling is taken to add to the polaron's mass as α = 20.45 would in a round band. By direction and band, the masses run from about 3.7 to 21 or more, so one mass stands for them only roughly. The polaron's binding and mass are unsure, since so strongly coupled a carrier may well trap itself and hop, which a large polaron's model doesn't describe. None of these numbers for the electrons counts as a value, since the crystal would distort.", "Holes, at Γ: the conductivity mass is 3.9, and α uses ⟨√m⟩² = 4.1. Summed over the polar modes, α is 13.95, and with a mean phonon of 18 meV the length √(ħ/2mω) is 7.2 Å. The polaron is bound by 412 meV, and its mass is 2600. The polaron's binding and mass are unsure, since so strongly coupled a carrier may well trap itself and hop, which a large polaron's model doesn't describe. None of these numbers for the holes counts as a value, since the crystal would distort, and since in r²SCAN another valley at the zone-boundary point k = (0.5, 0.5, 0), or a flat stretch of the band, lies within 0.05 eV of their edge, and the model leaves that out.", "The remaining notes are on the crystal's structure and ground state.", "The crystal lies 62 meV per atom above another structure of this formula, one from our own calculations in space group P4/mmm."]}, "run_times": {"this_property": ["r²SCAN DFPT Γ-point phonons, permittivity and Born charges with their ground state (12 atoms, 75 k-points, further k-points of its own for the field's response): 35 s on 16 vCPUs (Intel Xeon).", "r²SCAN single point with band energies, 5 runs (12 atoms, 36 k-points): from 13 s (bands at 7 k-points) to 30 s (bands at 49 k-points) on 4 vCPUs (Intel Xeon), summing to 1.8 min.", "Together these used 17 vCPU-minutes."]}}